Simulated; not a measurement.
{"formula": "In3CrO6", "space_group": "P2_1/c", "property": "altermagnetism and spin splitting", "method": {"name": "r²SCAN+U (U = 1 eV on Cr)", "program": "dft", "known_error": "Its classing of a given order agreed with a second analysis for all 137 antiferromagnets in our tests, so it is as sure as the calculated order and structure."}, "notes": ["The remaining notes are on the crystal's structure and ground state.", "In our tests on oxides, the gap in r²SCAN with a U missed measured ones by 0.5 eV on average, and was about as often too wide as too narrow.", "r²SCAN+U can choose the wrong magnetic order, or give one to a crystal that really has none."], "caution": "The crystal's structure or ground state is in some doubt; see the notes after the results.", "structure": {"cell": {"a": 5.278, "b": 5.473, "c": 9.562, "beta": 124}, "sites": [["In", "2a", 0, 0, 0], ["In", "4e", 0.2256, 0.0589, 0.7486], ["Cr", "2d", 0.5, 0, 0.5], ["O", "4e", 0.1276, 0.1843, 0.4278], ["O", "4e", 0.2413, 0.7021, 0.4197], ["O", "4e", 0.402, 0.0762, 0.264]], "relaxed_in": "r²SCAN+U (U = 1 eV on Cr)", "starting_structure": "a calculated one from the Alexandria database"}, "values": {"is_altermagnet": false, "largest_spin_moment_within_a_sphere_μB": 2.42, "best_other_order_less_best_altermagnet_meV_per_magnetic_atom": -0.6}, "ground_state": {"method": "r²SCAN+U", "program": "dft", "energy_above_hull_meV_per_atom": 79, "magnetic_order": "antiferromagnetic"}, "notes_on_the_results": {"notes": ["In the calculated order, spins are opposed in all of the Cr–Cr pairs at 5.28 Å and in 2/3 at 5.47 Å. The real crystal's pattern can be another.", "It isn't an altermagnet, since a translation takes one spin's atoms to the other's, which makes the two spins' bands the same at every k-point. Of the orders that were searched, the best altermagnet lies 0.6 meV per Cr higher. That compares the best order of each sort on the structure and k-points of the search's rougher runs, and so leaves out what each gains by relaxing.", "The remaining notes are on the crystal's structure and ground state.", "Another structure of this formula, one from Alexandria in space group R-3, lies 66 meV per atom below the crystal."]}}